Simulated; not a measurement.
{"material": "amorphous Hf₈₅Y₁₅ oxide", "family": "amorphous high-κ oxides", "design": {"base": "Hf", "second": "Y", "second_percent": 15, "third": null, "third_percent": 0, "fourth": null, "fourth_percent": 0, "nitrogen": 0}, "nominal_atomic_percent": {"Hf": 29.06, "O": 65.81, "Y": 5.13}, "method": "One cell of this glass, which learned potentials quenched from the melt and DFT then relaxed. One cell's values scatter about the glass's. Springs kept the hot anions from pairing. So fast a quench leaves more disorder than a real glass has, and the composition may really crystallise or unmix. VASP then calculated the cells in r²SCAN+rVV10 at one k-point, without spin. A cell counts as relaxed if no force is over 0.15 eV/Å. A learned potential proposes how the ions follow a strain or a field, and directions in which it slides are pinned. That can leave one cell's modulus a fifth too high. The moduli are Voigt's averages, an upper bound. Neighbours are counted within 1.32 times the cation's usual distance to its three nearest anions, and their means are over the cations. The mean bond length averages each kind of bond's median. The formation energy is from the elements' crystals and molecules, whose runs had their own cutoff and k-meshes, with no correction. The electrons' responses are plain r²SCAN's. The spectrum is of independent electrons on a finer mesh, with the empty bands raised by HSE06's shift. Tauc's line is fitted where α is 30,000 to 200,000 per cm, and no gap is given where it ends well below the cells' lowest transitions. The index is at 633 nm, from ε∞ in a finite field, with that spectrum's dispersion.", "check_against_measurements": {"summary": "Against measurements on dense films and bulk glasses of oxides and oxynitrides, this method's mean error, and its root-mean-square error in a change, were: density 1% low and 5% (45 cases); Young's modulus 18% low and 21% (29 cases); index 1% high and 3% (34 cases); dielectric constant κ 3% low and 37% (76 cases); Tauc gap 13% low and 23% (31 cases, and 1 with no value). Over amorphous materials of all sorts, they were 1% high and 2% for 50 bond lengths, and 1% high and 13% for 53 coordination numbers. No formation energy or thermal conductivity was compared.", "properties": {"density": {"bar": "met", "least_change_taken_as_resolved": "12%"}, "Young's modulus": {"bar": "missed, with an error in a change of 21% (23% among films), against a bar of 11% and 64% for predicting no change", "least_change_taken_as_resolved": "26%"}, "refractive index": {"bar": "missed, with an error in a change of 4.1% among films, against a bar of 3.5% and 19% for predicting no change", "least_change_taken_as_resolved": "7%"}, "dielectric constant κ": {"bar": "missed, with an error in a change of 37% (45% among films), against a bar of 15% and 90% for predicting no change", "least_change_taken_as_resolved": "57%"}, "Tauc gap": {"bar": "missed, with an error in a change of 23%, against a bar of 9% and 39% for predicting no change", "least_change_taken_as_resolved": "26%"}, "mean bond length": {"bar": "missed, with an error in a change of 2.7% among films, against a bar of 2% and 22% for predicting no change", "least_change_taken_as_resolved": "4%"}, "mean coordination number": {"bar": "missed, with an error in a change of 13% (15% among films), against a bar of 10% and 69% for predicting no change", "least_change_taken_as_resolved": "17%"}}}, "atoms_in_the_cell": {"Hf": 29, "O": 64, "Y": 4}, "density_g_per_cm3": 8.86, "youngs_modulus_gpa": 142.32, "mean_coordination": 6.182, "mean_bond_length_angstrom": 2.116, "formation_energy_ev_per_atom": -3.743, "static_dielectric_constant": 18.343, "refractive_index": 2.072, "tauc_gap_ev": 5.42, "bulk_modulus_gpa": 132.765, "shear_modulus_gpa": 53.855, "electronic_dielectric_constant": 4.171, "hse06_gap_between_levels_at_gamma_ev": 5.452, "failures": [], "structure_from_the_learned_potential": {"cubic_cell_side_angstrom": 10.717, "positions_angstrom": {"Hf": [[6.069, 2.776, 5.142], [3.4, 1.465, 6.433], [4.208, 7.653, 1.395], [5.828, 5.815, 4.149], [5.574, 10.607, 8.318], [0.783, 7.224, 6.548], [5.746, 10.642, 3.422], [3.601, 0.357, 0.591], [2.254, 9.22, 3.843], [8.394, 5.719, 6.211], [6.314, 6.904, 8.88], [1.621, 1.963, 3.314], [0.8, 9.834, 1.179], [1.495, 6.11, 0.527], [7.82, 8.726, 5.74], [3.754, 3.801, 0.673], [6.68, 2.621, 1.833], [6.529, 3.126, 8.763], [7.322, 7.951, 2.465], [4.526, 8.635, 5.938], [9.481, 4.565, 9.051], [8.159, 10.393, 10.15], [1.644, 2.869, 9.031], [0.398, 3.936, 5.998], [9.315, 7.45, 10.679], [9.079, 1.611, 6.895], [0.391, 10.391, 8.783], [2.4, 5.312, 3.538], [9.564, 2.304, 0.775]], "O": [[0.117, 3.29, 10.297], [9.678, 9.028, 9.494], [4.987, 1.046, 5.034], [3.08, 2.114, 10.356], [4.394, 10.015, 9.829], [4.792, 1.825, 8.001], [6.557, 4.766, 5.695], [10.634, 5.968, 10.031], [5.286, 7.291, 10.476], [7.654, 9.562, 3.763], [1.732, 3.558, 4.543], [0.776, 5.24, 2.226], [8.247, 9.0, 0.962], [6.806, 1.078, 9.372], [5.659, 9.132, 1.994], [10.39, 3.061, 7.798], [10.232, 0.386, 0.241], [3.955, 5.801, 4.855], [2.455, 4.589, 10.066], [5.987, 7.81, 4.818], [1.055, 5.834, 5.067], [8.107, 6.223, 9.603], [8.408, 3.64, 1.869], [2.95, 9.438, 1.737], [3.807, 10.193, 7.137], [5.053, 1.111, 1.89], [7.955, 4.387, 7.745], [2.279, 0.706, 4.734], [1.829, 10.057, 10.129], [1.91, 0.888, 1.644], [8.846, 10.54, 5.921], [2.518, 7.374, 3.04], [9.365, 4.343, 5.037], [6.91, 9.152, 9.139], [4.673, 7.434, 7.585], [10.26, 5.561, 7.257], [10.346, 1.955, 5.372], [7.913, 1.101, 1.102], [4.286, 3.251, 5.881], [10.422, 2.071, 2.622], [5.88, 3.845, 3.301], [2.184, 3.628, 7.267], [2.4, 8.304, 5.598], [5.799, 6.602, 2.307], [9.323, 0.648, 8.582], [3.437, 5.613, 1.59], [2.736, 7.497, 10.668], [0.352, 7.884, 1.0], [0.375, 9.906, 3.201], [8.62, 6.612, 1.661], [7.354, 7.228, 7.085], [2.185, 6.505, 7.769], [1.664, 1.118, 7.976], [9.581, 7.683, 5.863], [5.663, 3.347, 0.212], [7.157, 1.541, 3.693], [8.257, 3.187, 9.946], [2.937, 3.282, 2.415], [6.225, 9.729, 6.543], [1.003, 8.918, 7.713], [4.185, 9.579, 4.142], [7.178, 2.191, 6.785], [7.925, 6.499, 4.144], [5.477, 4.916, 8.593]], "Y": [[9.289, 0.52, 3.849], [3.829, 5.168, 7.085], [9.448, 5.167, 3.015], [2.958, 8.414, 8.771]]}}, "structure_relaxed_by_dft": {"cubic_cell_side_angstrom": 10.71, "positions_angstrom": {"Hf": [[6.063, 2.772, 5.143], [3.392, 1.454, 6.428], [4.2, 7.653, 1.406], [5.833, 5.806, 4.148], [5.574, 10.595, 8.306], [0.783, 7.214, 6.542], [5.748, 10.639, 3.431], [3.596, 0.354, 0.585], [2.253, 9.231, 3.837], [8.388, 5.707, 6.214], [6.305, 6.899, 8.87], [1.62, 1.966, 3.303], [0.793, 9.826, 1.174], [1.496, 6.114, 0.529], [7.815, 8.721, 5.728], [3.753, 3.805, 0.663], [6.674, 2.622, 1.835], [6.523, 3.121, 8.776], [7.31, 7.942, 2.466], [4.512, 8.615, 5.922], [9.472, 4.568, 9.048], [8.151, 10.39, 10.142], [1.648, 2.878, 9.033], [0.411, 3.928, 5.997], [9.308, 7.444, 10.679], [9.072, 1.615, 6.892], [0.396, 10.388, 8.772], [2.409, 5.301, 3.533], [9.56, 2.305, 0.773]], "O": [[0.121, 3.295, 10.293], [9.691, 9.026, 9.505], [4.986, 1.04, 5.037], [3.082, 2.11, 10.352], [4.394, 10.004, 9.82], [4.789, 1.817, 7.995], [6.563, 4.75, 5.687], [10.622, 5.96, 10.031], [5.292, 7.303, 10.474], [7.658, 9.563, 3.754], [1.753, 3.546, 4.548], [0.785, 5.236, 2.227], [8.222, 8.989, 0.952], [6.802, 1.073, 9.373], [5.644, 9.125, 2.011], [10.378, 3.058, 7.795], [10.222, 0.394, 0.238], [3.963, 5.81, 4.853], [2.453, 4.586, 10.051], [5.989, 7.812, 4.8], [1.057, 5.821, 5.056], [8.104, 6.222, 9.591], [8.4, 3.637, 1.868], [2.935, 9.44, 1.74], [3.802, 10.177, 7.129], [5.044, 1.104, 1.896], [7.942, 4.381, 7.747], [2.284, 0.696, 4.721], [1.832, 10.053, 10.12], [1.9, 0.887, 1.634], [8.84, 10.54, 5.919], [2.536, 7.366, 3.031], [9.362, 4.339, 5.036], [6.913, 9.142, 9.11], [4.664, 7.419, 7.579], [10.256, 5.555, 7.259], [10.35, 1.958, 5.37], [7.909, 1.1, 1.106], [4.283, 3.247, 5.882], [10.415, 2.099, 2.625], [5.856, 3.84, 3.299], [2.174, 3.636, 7.265], [2.391, 8.291, 5.583], [5.79, 6.59, 2.307], [9.313, 0.645, 8.576], [3.432, 5.61, 1.578], [2.739, 7.506, 10.666], [0.35, 7.87, 1.011], [0.363, 9.917, 3.196], [8.612, 6.601, 1.667], [7.337, 7.218, 7.068], [2.174, 6.5, 7.773], [1.668, 1.12, 7.965], [9.576, 7.673, 5.871], [5.664, 3.332, 0.205], [7.153, 1.549, 3.693], [8.256, 3.185, 9.949], [2.929, 3.283, 2.402], [6.215, 9.714, 6.523], [0.999, 8.914, 7.695], [4.181, 9.57, 4.139], [7.17, 2.183, 6.789], [7.917, 6.508, 4.154], [5.472, 4.913, 8.595]], "Y": [[9.283, 0.537, 3.846], [3.83, 5.168, 7.083], [9.452, 5.162, 3.018], [2.956, 8.41, 8.763]]}}, "run_times": ["melt and quench on the learned potential PET-MAD-S 1.6, 6 runs (97 to 102 atoms): 3,943 to 8,044 s each on 4 vCPUs (AMD EPYC, Intel Xeon).", "r²SCAN+rVV10 relaxation in VASP, 6 runs (97 to 102 atoms): 313 to 1,381 s each on 16 vCPUs (AMD EPYC, Intel Xeon).", "r²SCAN response to a field in VASP, 4 runs (97 to 102 atoms): 911 to 1,668 s each on 16 vCPUs (AMD EPYC).", "r²SCAN+rVV10 force constants in VASP, 4 runs (97 to 102 atoms): 541 to 764 s each on 16 vCPUs (AMD EPYC, Intel Xeon).", "r²SCAN+rVV10 elastic constants in VASP, 5 runs (97 to 102 atoms): 650 to 1,457 s each on 16 vCPUs (AMD EPYC, Intel Xeon).", "HSE06 levels in VASP, 4 runs (97 to 102 atoms): 176 to 384 s each on 16 vCPUs (AMD EPYC, Intel Xeon).", "r²SCAN optical spectrum in VASP, 4 runs (97 to 102 atoms): 570 to 704 s each on 16 vCPUs (AMD EPYC, Intel Xeon).", "r²SCAN+rVV10 elastic constants in VASP, with no result: 937 s on 16 vCPUs (AMD EPYC)."]}